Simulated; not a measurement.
{"material": "amorphous Si₅₃La₃₁Al₁₆ oxide", "family": "silicate glasses and oxynitrides", "design": {"base": "Si", "second": "La", "second_percent": 31, "third": "Al", "third_percent": 16, "fourth": null, "fourth_percent": 0, "nitrogen": 0}, "nominal_atomic_percent": {"Al": 5.79, "La": 11.21, "O": 63.83, "Si": 19.17}, "method": "One cell of this glass, which learned potentials quenched from the melt and DFT then relaxed. One cell's values scatter about the glass's. Springs kept the hot anions from pairing. So fast a quench leaves more disorder than a real glass has, and the composition may really crystallise or unmix. VASP then calculated the cells in r²SCAN+rVV10 at one k-point, without spin. A cell counts as relaxed if no force is over 0.15 eV/Å. A learned potential proposes how the ions follow a strain or a field, and directions in which it slides are pinned. That can leave one cell's modulus a fifth too high. The moduli are Voigt's averages, an upper bound. Neighbours are counted within 1.32 times the cation's usual distance to its three nearest anions, and their means are over the cations. The mean bond length averages each kind of bond's median. The formation energy is from the elements' crystals and molecules, whose runs had their own cutoff and k-meshes, with no correction. The electrons' responses are plain r²SCAN's. The spectrum is of independent electrons on a finer mesh, with the empty bands raised by HSE06's shift. Tauc's line is fitted where α is 30,000 to 200,000 per cm, and no gap is given where it ends well below the cells' lowest transitions. The index is at 633 nm, from ε∞ in a finite field, with that spectrum's dispersion.", "check_against_measurements": {"summary": "Against measurements on dense films and bulk glasses of oxides and oxynitrides, this method's mean error, and its root-mean-square error in a change, were: density 1% low and 5% (45 cases); Young's modulus 18% low and 21% (29 cases); index 1% high and 3% (34 cases); dielectric constant κ 3% low and 37% (76 cases); Tauc gap 13% low and 23% (31 cases, and 1 with no value). Over amorphous materials of all sorts, they were 1% high and 2% for 50 bond lengths, and 1% high and 13% for 53 coordination numbers. No formation energy or thermal conductivity was compared.", "properties": {"density": {"bar": "met", "least_change_taken_as_resolved": "12%"}, "Young's modulus": {"bar": "missed, with an error in a change of 21% (23% among films), against a bar of 11% and 64% for predicting no change", "least_change_taken_as_resolved": "26%"}, "refractive index": {"bar": "missed, with an error in a change of 4.1% among films, against a bar of 3.5% and 19% for predicting no change", "least_change_taken_as_resolved": "7%"}, "dielectric constant κ": {"bar": "missed, with an error in a change of 37% (45% among films), against a bar of 15% and 90% for predicting no change", "least_change_taken_as_resolved": "57%"}, "Tauc gap": {"bar": "missed, with an error in a change of 23%, against a bar of 9% and 39% for predicting no change", "least_change_taken_as_resolved": "26%"}, "mean bond length": {"bar": "missed, with an error in a change of 2.7% among films, against a bar of 2% and 22% for predicting no change", "least_change_taken_as_resolved": "4%"}, "mean coordination number": {"bar": "missed, with an error in a change of 13% (15% among films), against a bar of 10% and 69% for predicting no change", "least_change_taken_as_resolved": "17%"}}}, "known_limit": "In the comparison with measurements, five of nine films with much La or Zr had a calculated κ of 1.6 to 1.8 times the measured one, though two of LaLuO₃ had a third too little. So a rise in κ that comes from adding either may not be real.", "atoms_in_the_cell": {"Al": 6, "La": 12, "O": 65, "Si": 19}, "density_g_per_cm3": 4.093, "youngs_modulus_gpa": 84.499, "mean_coordination": 5.216, "mean_bond_length_angstrom": 2.075, "formation_energy_ev_per_atom": -3.311, "static_dielectric_constant": 11.518, "refractive_index": 1.742, "tauc_gap_ev": 6.561, "bulk_modulus_gpa": 65.902, "shear_modulus_gpa": 32.846, "electronic_dielectric_constant": 2.986, "hse06_gap_between_levels_at_gamma_ev": 5.734, "failures": [], "structure_from_the_learned_potential": {"cubic_cell_side_angstrom": 11.135, "positions_angstrom": {"Al": [[5.871, 3.308, 1.306], [0.901, 8.868, 10.013], [9.586, 5.982, 1.613], [0.8, 6.676, 3.258], [5.109, 4.534, 5.233], [6.716, 6.351, 8.585]], "La": [[8.141, 9.263, 10.294], [10.315, 6.427, 9.252], [5.052, 0.427, 8.606], [8.642, 11.076, 6.732], [0.733, 10.312, 4.035], [2.243, 5.379, 0.177], [8.565, 1.021, 2.462], [1.094, 1.614, 7.26], [6.293, 6.597, 1.859], [8.841, 7.114, 5.588], [3.097, 7.331, 5.752], [5.824, 9.757, 4.008]], "O": [[1.063, 9.595, 8.447], [6.447, 4.654, 8.546], [3.664, 4.471, 4.25], [7.108, 3.562, 2.596], [7.072, 0.74, 4.543], [9.486, 10.007, 2.923], [4.576, 7.692, 3.273], [0.213, 3.587, 5.653], [1.278, 8.554, 6.099], [3.016, 2.934, 7.167], [10.683, 2.878, 1.268], [3.766, 1.908, 3.531], [4.202, 11.119, 0.835], [1.83, 5.262, 7.249], [3.983, 9.118, 10.241], [7.635, 8.091, 3.437], [6.669, 9.557, 8.181], [1.848, 1.903, 0.353], [11.041, 10.719, 6.353], [4.335, 5.282, 6.64], [7.424, 9.19, 5.758], [9.949, 8.53, 7.197], [0.743, 0.794, 2.444], [5.895, 3.034, 5.331], [8.932, 0.136, 8.969], [6.31, 10.91, 10.444], [4.227, 6.729, 0.413], [3.827, 4.569, 9.17], [5.939, 4.444, 11.099], [10.383, 5.727, 6.869], [6.282, 1.661, 1.151], [8.146, 6.958, 9.364], [3.435, 10.41, 3.869], [6.637, 10.442, 1.921], [10.332, 7.722, 3.643], [4.9, 8.735, 6.24], [0.122, 0.958, 9.746], [9.272, 0.249, 0.369], [4.279, 3.808, 1.808], [2.901, 8.87, 1.486], [0.137, 5.93, 1.822], [10.356, 8.59, 10.218], [4.685, 0.665, 5.643], [6.242, 8.135, 0.194], [9.739, 2.102, 6.852], [2.498, 6.26, 2.355], [9.948, 1.658, 4.279], [1.787, 10.356, 10.937], [2.002, 0.882, 5.282], [9.221, 4.944, 0.258], [8.953, 7.642, 1.344], [5.3, 2.402, 9.558], [8.695, 3.87, 4.949], [0.275, 4.319, 10.197], [6.488, 5.388, 4.429], [8.604, 5.567, 3.014], [1.908, 8.134, 3.652], [1.003, 5.936, 4.852], [9.307, 2.584, 10.208], [2.624, 0.911, 9.094], [1.477, 7.221, 10.183], [5.217, 7.146, 9.049], [1.817, 3.353, 2.518], [6.683, 1.207, 7.096], [6.877, 7.06, 6.963]], "Si": [[3.111, 7.725, 2.587], [6.124, 1.507, 5.624], [3.365, 3.417, 3.078], [3.426, 0.717, 4.572], [10.185, 3.681, 11.03], [5.433, 3.982, 9.588], [9.625, 0.982, 10.128], [0.554, 5.113, 6.158], [9.874, 2.788, 5.408], [9.092, 8.454, 2.776], [0.253, 9.29, 7.097], [4.9, 7.747, 10.481], [3.287, 4.43, 7.594], [0.979, 2.182, 1.734], [7.698, 4.465, 3.796], [1.63, 0.812, 10.317], [3.3, 9.889, 0.353], [6.376, 8.631, 6.909], [5.866, 0.161, 0.782]]}}, "structure_relaxed_by_dft": {"cubic_cell_side_angstrom": 11.134, "positions_angstrom": {"Al": [[5.879, 3.309, 1.297], [0.909, 8.854, 10.016], [9.578, 5.998, 1.594], [0.794, 6.679, 3.254], [5.122, 4.55, 5.238], [6.716, 6.324, 8.586]], "La": [[8.147, 9.247, 10.293], [10.326, 6.423, 9.236], [5.066, 0.423, 8.623], [8.633, 11.084, 6.723], [0.729, 10.304, 4.028], [2.238, 5.363, 0.195], [8.568, 1.032, 2.457], [1.096, 1.605, 7.25], [6.272, 6.582, 1.879], [8.822, 7.071, 5.587], [3.101, 7.341, 5.738], [5.833, 9.757, 4.025]], "O": [[1.055, 9.586, 8.45], [6.436, 4.625, 8.532], [3.678, 4.489, 4.248], [7.102, 3.564, 2.603], [7.08, 0.739, 4.559], [9.462, 10.015, 2.959], [4.566, 7.694, 3.287], [0.231, 3.582, 5.648], [1.296, 8.573, 6.088], [3.024, 2.936, 7.154], [10.683, 2.878, 1.263], [3.75, 1.921, 3.533], [4.201, 0.004, 0.818], [1.833, 5.261, 7.246], [3.988, 9.12, 10.237], [7.616, 8.082, 3.44], [6.669, 9.546, 8.193], [1.858, 1.908, 0.345], [11.022, 10.71, 6.347], [4.34, 5.297, 6.642], [7.43, 9.179, 5.767], [9.96, 8.492, 7.188], [0.756, 0.798, 2.445], [5.912, 3.049, 5.322], [8.935, 0.123, 8.96], [6.323, 10.907, 10.452], [4.206, 6.743, 0.434], [3.822, 4.571, 9.17], [5.948, 4.465, 11.101], [10.385, 5.712, 6.862], [6.301, 1.665, 1.163], [8.15, 6.935, 9.359], [3.454, 10.409, 3.85], [6.622, 10.439, 1.933], [10.316, 7.719, 3.656], [4.899, 8.734, 6.253], [0.123, 0.961, 9.744], [9.276, 0.238, 0.369], [4.288, 3.815, 1.802], [2.907, 8.882, 1.484], [0.131, 5.945, 1.809], [10.362, 8.577, 10.219], [4.683, 0.678, 5.639], [6.244, 8.125, 0.209], [9.748, 2.115, 6.857], [2.495, 6.256, 2.361], [9.927, 1.675, 4.275], [1.784, 10.356, 10.933], [2.0, 0.86, 5.282], [9.21, 4.941, 0.257], [8.952, 7.664, 1.346], [5.265, 2.399, 9.613], [8.713, 3.908, 4.957], [0.271, 4.317, 10.188], [6.502, 5.405, 4.438], [8.598, 5.574, 2.997], [1.89, 8.142, 3.63], [1.013, 5.938, 4.844], [9.295, 2.577, 10.206], [2.628, 0.899, 9.082], [1.486, 7.205, 10.172], [5.228, 7.127, 9.069], [1.82, 3.373, 2.502], [6.675, 1.223, 7.108], [6.869, 7.045, 6.97]], "Si": [[3.107, 7.728, 2.578], [6.123, 1.519, 5.628], [3.368, 3.434, 3.075], [3.426, 0.714, 4.564], [10.174, 3.679, 11.025], [5.426, 3.978, 9.598], [9.623, 0.975, 10.122], [0.567, 5.113, 6.147], [9.878, 2.804, 5.411], [9.075, 8.459, 2.791], [0.251, 9.282, 7.091], [4.899, 7.743, 10.494], [3.291, 4.435, 7.589], [0.985, 2.186, 1.729], [7.704, 4.472, 3.797], [1.633, 0.812, 10.31], [3.302, 9.9, 0.348], [6.381, 8.62, 6.917], [5.868, 0.168, 0.789]]}}, "run_times": ["melt and quench on the learned potential PET-MAD-S 1.6 (with VASP's single points, to correct its pressure), 6 runs (97 to 102 atoms): 3,463 to 6,488 s each on 4 vCPUs (AMD EPYC, Intel Xeon).", "r²SCAN+rVV10 relaxation in VASP, 6 runs (97 to 102 atoms): 310 to 800 s each on 16 vCPUs (AMD EPYC, Intel Xeon).", "r²SCAN response to a field in VASP, 4 runs (97 to 102 atoms): 1,898 to 2,755 s each on 16 vCPUs (AMD EPYC).", "r²SCAN+rVV10 force constants in VASP, 4 runs (97 to 102 atoms): 748 to 3,072 s each on 16 vCPUs (AMD EPYC).", "r²SCAN+rVV10 elastic constants in VASP, 6 runs (97 to 102 atoms): 882 to 1,402 s each on 16 vCPUs (AMD EPYC, Intel Xeon).", "HSE06 levels in VASP, 4 runs (97 to 102 atoms): 258 to 452 s each on 16 vCPUs (AMD EPYC).", "r²SCAN optical spectrum in VASP, 4 runs (97 to 102 atoms): 497 to 1,113 s each on 16 vCPUs (AMD EPYC, Intel Xeon).", "a step, with no result: 6,553 s on 16 vCPUs (AMD EPYC)."]}